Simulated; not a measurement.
{"formula": "TiFeIr2", "space_group": "P4/mmm", "property": "optical response and colour of a metal", "method": {"name": "r²SCAN", "program": "dft", "known_error": "In our tests on 21 metals, its reflectance near 633 nm missed the measured one by 4 percentage points in the median, but by 19 to 28 in copper, TiN and AuAl₂, and in an earlier test by 38 in VN."}, "notes": ["The spectrum is that of independent particles, without local fields or spin–orbit coupling. The free electrons' damping isn't calculated, but taken as 0.1 eV. The transitions between bands are smeared by 0.1 eV, and their lifetimes, which would smooth peaks and dips, are left out.", "A reflectance is a flat surface's at normal incidence, and the colour is that of its mirror reflection in daylight. They and ε are means over polarisations. The film is free-standing and has that mean ε, and the sunlight is AM1.5G. The sphere is far smaller than the wavelength, and a value for a range is a mean over photon energy.", "These are the figures of the magnetic order that is given, and can change much with that order. The plasma energy and colour can be far off if the moments are false.", "The lowest plasmon is taken as the first energy at which ε₁ rises through zero with an ε₂ under 2, or under 5 if that zero is sharp. The strongest peak of energy loss can lie far higher. Over 8 eV ε₁ often grazes zero, so the plasmon can be many eV wide, and another zero could have counted. Its energy hasn't been tested against measurement.", "The remaining notes are on the crystal's structure and ground state.", "r²SCAN puts the magnetic metals Cr, Fe and Co too low in energy beside many of their compounds, so one that has been made can seem unstable, most of all where that element is among its competing phases.", "r²SCAN can give a metal moments that are too large, or that the real one lacks, and can choose the wrong order."], "values": {"unscreened_plasma_energy_of_free_electrons_eV": 4.12, "least_unscreened_plasma_energy_over_polarisations_eV": 3.57, "polarisation_of_plasmon_and_onset": "along c", "lowest_plasmon_eV": 12.16, "interband_onset_eV": null, "reflectance_percent": {"450 nm": 59, "550 nm": 59, "633 nm": 56, "650 nm": 55}, "permittivity_at_633_nm": {"ε1": 15, "ε2": 30}, "interband_ε2": {"0.5 eV": 42, "0.75 eV": 50, "1 eV": 42, "1.25 eV": 30, "1.5 eV": 28, "2 eV": 31, "3 eV": 35, "5 eV": 9.7}, "colour_CIELAB": {"L*": 81, "a*": -1, "b*": -1, "C*": 2}, "sunlight_absorbed_by_an_opaque_piece_percent": 40, "daylight_through_a_10_nm_film_percent": 12, "width_of_hyperbolic_range_eV": 0.0, "absorption_of_a_small_sphere_in_water_um2_per_um3": {"400 to 700 nm": 6.9, "700 to 1350 nm": 3.8}, "mean_interband_ε2_from_800_to_2500_nm": 39}, "structure": {"cell": {"a": 4.007, "c": 3.475}, "sites": [["Ti", "1a", 0, 0, 0], ["Fe", "1c", 0.5, 0.5, 0], ["Ir", "2e", 0, 0.5, 0.5]], "relaxed_in": "r²SCAN", "starting_structure": "a calculated one from the Alexandria database"}, "ground_state": {"method": "r²SCAN", "program": "dft", "energy_above_hull_meV_per_atom": 11, "magnetic_order": "antiferromagnetic"}, "notes_on_the_results": {"notes": ["The free electrons' plasma energy is 4.12 eV (3.6 across c and 5.0 along c). The plasmon is given for light polarised along c, where the crystal conducts best. That polarisation's ε₁ first rises through zero at 1.02 eV, but with an ε₂ of 31 that is too damped to count as a plasmon. The lowest zero that is sharp, or has little loss, is the plasmon at 12.16 eV.", "Up to 8 eV, the mean ε₂ of the transitions between bands has a local peak of 36 at 2.9 eV. For light polarised along c, the ε₂ of the transitions between bands is already over 1 at 0.3 eV, the lowest energy that is looked at, so no onset is given. A clear window, in which it stays under 1 just above the plasmon, is looked for only where the plasmon lies under 5 eV.", "At 633 nm, depending on the polarisation, it reflects 55% across c and 58% along c, a contrast of 3 points.", "The absorption of a small sphere of it in water has no strong, clear peak between 0.5 and 5 eV, but rises to 50 μm² per μm³ by 5 eV. The sphere's plasmon needs ε₁ near −3.5 and a small ε₂.", "From 0.54 eV to 1.02 eV, ε₁ is negative for one polarisation and positive for another, and that is the widest of several such stretches. But to count as hyperbolic it has to be larger in size than ε₂ in both, and no such range is 0.05 eV wide. Within that stretch it comes nearest at 0.68 eV, where ε is 15 + 58i across c and −18 + 49i along c."]}, "run_times": {"this_property": ["r²SCAN single point with independent-particle optics (8 atoms, 720 k-points, 360-point k-mesh for the optics, 140 bands, k·p interpolation between the k-points, spin-polarised): 2.7 min on 4 vCPUs (AMD EPYC)."]}}